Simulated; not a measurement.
{"material": "amorphous SiO₂/largely crystalline HfO₂ with an oxide layer of 75% Ga and 25% C", "family": "dipole layers between amorphous silica and largely crystalline hafnia", "design": {"dopant": "C", "codopant": "Ga", "share": 75}, "added_cations_1e14_per_cm2": {"C": 1.81, "Ga": 5.44}, "method": "Learned potentials made this structure. NEP89 quenched the two films, and PET-MAD relaxed them, and then, with every mass set to 25 u, melted the middle of the stack at 5000 K, held it at 3200 K for 4.5 ps, cooled it to 1400 K in 9 ps and then to 100 K, and relaxed it. r²SCAN at 500 eV (PAW, Γ point, dipole correction) then relaxed it for up to 12 steps, towards 0.12 eV/Å. Atoms tagged 0 stayed where the potentials put them, and those tagged 2 moved as one body. The undoped stacks' and crystalline oxides' values were calculated beforehand in the DFT code, with the same PAW files. A threshold shift is the vacuum step of a blank, which is the same stack with a layer of HfO₂, less this stack's. In trials with C alone, no chain of bonds joined the silica to the hafnia in 12 of 16 cells. The shift of such a cell is that of two separate faces with the oxide between them, and not of a bonded gate stack. About half of the carbon was free CO₂.", "check_against_measurements": "This method missed its check: for six elements, differences between mean shifts were 0.32 V off, where 0.25 was allowed and predicting no change gives 0.44. That supports a large change's direction, and not its size. The other quantities are unchecked. No measured shift was compared for C. No measured shift was compared for Ga.", "limits": "There is no silicon channel, gate metal or fixed charge, and the layer was put at the interface by hand. The potentials have no explicit long-range electrostatics. PET-MAD's energies favour large dipoles more than r²SCAN's do, so it probably exaggerates differences between layers. The slab's free faces can set its gap. The melt's height is fixed by an assumed volume for each oxide, which the added thickness mostly repeats.", "note": "This is one small glass. Its step scatters from glass to glass by 0.6 to 1.2 V, depending on the layer, so only the mean of many is a prediction. A state's shares are as the DFT code divides it among the atoms, and another division would give other shares.", "zero_of_the_shifts": "The blank only adds HfO₂ to HfO₂, which should shift nothing, yet its vacuum step lies 0.26 ± 0.05 V from that of the stack with no layer, for an unknown cause. So the zero of these shifts is unsure by about that much, and those from the blank were mostly more negative than the measured ones.", "threshold_shift_of_all_cells_V": {"mean": 0.051, "standard_error": 0.082, "cells": 126, "mean_from_the_stack_with_no_layer": 0.314}, "r2SCAN": {"vacuum_step_hafnia_less_silica_eV": -1.205, "slab_gap_eV": 3.558, "highest_filled_state_shares": {"Si": 0.0, "O": 0.94, "Hf": 0.06, "C": 0.0, "Ga": 0.0}, "lowest_empty_state_shares": {"Si": 0.03, "O": 0.53, "Hf": 0.08, "C": 0.01, "Ga": 0.34}, "threshold_shift_V": -0.303, "largest_force_left_eV_per_angstrom": 0.118, "dopants": {"C": {"effective_coordination_number": 2.0, "oxygen_bond_angstrom": 1.159, "share_of_its_oxygens_on_Si": 0.0, "share_of_its_oxygens_on_Hf": 0.0}, "Ga": {"effective_coordination_number": 3.93, "oxygen_bond_angstrom": 1.861, "share_of_its_oxygens_on_Si": 0.21, "share_of_its_oxygens_on_Hf": 0.68}}, "Si_O_Si_bridges": 45, "oxygens_on_one_Si": 6, "O_O_bonds": 0}, "structure_from_the_learned_potentials": {"cell_angstrom": [10.5, 10.5, 29.0], "elements": "Si O O O O O O Si O Si O O Si O Si Si O O O O O O O Si O Si Si Si O Si O O Si O Si O O O Si Si O O O O O O Si Si O O O O O O Si Si O O O O O Si Si O O O O Si O Si O Si O Hf Hf O Hf Hf Hf O O Hf Hf O O Hf Hf O Hf O O O O O O O Hf O Hf Hf O O O Hf O O O O O O Hf O O Hf O O O Hf O O O Hf O O O Hf O Hf O O O O O O O Hf Hf O Hf Hf O O O O O C O O O Ga Ga O O Ga O Ga Ga O O O Ga C O O O", "tags": "000101010101000101100110101010011100000101101001111000110010110010111110122221212221221211212122211112212211221111111222222112211121212112212111111111111111111111111", "positions_angstrom": [[4.192, 7.309, 6.224], [10.113, 2.678, 6.9], [5.676, 0.878, 5.102], [2.219, 5.206, 15.25], [7.445, 2.252, 6.608], [0.669, 7.081, 15.811], [2.158, 2.069, 6.379], [4.372, 8.887, 11.371], [2.629, 6.923, 5.996], [0.459, 1.814, 12.206], [1.363, 6.406, 8.325], [2.35, 6.163, 10.813], [7.486, 5.762, 8.558], [6.693, 7.176, 8.445], [5.198, 10.013, 5.921], [8.332, 0.282, 9.771], [8.448, 8.192, 6.358], [7.742, 5.272, 10.076], [8.742, 7.332, 11.396], [10.499, 6.681, 5.957], [5.989, 3.708, 5.234], [5.273, 2.23, 11.917], [0.506, 8.003, 10.261], [3.377, 1.341, 7.174], [0.054, 8.723, 12.758], [1.363, 6.176, 6.697], [8.486, 1.364, 13.565], [5.959, 2.256, 5.984], [5.157, 10.033, 12.185], [1.162, 3.162, 7.06], [6.44, 9.789, 6.942], [8.868, 4.882, 12.446], [1.051, 6.503, 9.897], [9.327, 9.979, 10.825], [8.837, 1.728, 7.205], [5.156, 6.067, 5.865], [8.263, 9.516, 8.761], [6.666, 4.734, 7.604], [5.213, 7.354, 9.062], [9.551, 3.99, 13.62], [4.788, 8.552, 5.318], [3.178, 2.817, 13.471], [4.785, 6.034, 9.882], [4.737, 2.256, 7.084], [6.967, 0.665, 10.562], [1.644, 3.34, 8.616], [6.424, 5.077, 6.01], [6.082, 0.84, 11.909], [7.008, 0.864, 13.216], [3.168, 2.9, 10.709], [9.36, 1.485, 12.203], [8.926, 6.031, 7.875], [8.643, 1.626, 8.812], [3.774, 10.405, 6.59], [3.946, 3.145, 12.115], [8.935, 5.724, 11.088], [4.245, 7.67, 7.822], [7.83, 5.786, 5.51], [5.163, 8.672, 9.985], [1.404, 4.589, 6.374], [10.451, 6.439, 18.077], [9.838, 8.524, 11.264], [8.938, 6.659, 6.364], [8.978, 0.225, 6.592], [1.324, 0.734, 13.033], [2.813, 1.052, 8.672], [10.374, 5.491, 10.378], [2.148, 2.21, 9.675], [4.275, 4.76, 12.135], [3.903, 6.048, 11.249], [4.349, 7.393, 12.087], [8.029, 9.513, 7.15], [5.878, 9.086, 18.451], [9.578, 1.554, 23.471], [4.33, 9.387, 22.37], [0.831, 7.948, 23.895], [6.079, 1.552, 23.472], [0.449, 5.053, 16.499], [9.578, 6.803, 23.47], [4.443, 5.917, 18.233], [2.58, 8.27, 22.078], [7.828, 9.39, 22.373], [2.58, 6.8, 23.467], [2.483, 9.667, 18.263], [0.826, 5.507, 23.837], [0.829, 4.136, 22.369], [9.55, 5.418, 19.599], [7.824, 5.51, 23.844], [0.998, 8.233, 17.672], [0.631, 1.609, 19.261], [7.83, 2.702, 23.897], [0.382, 9.567, 16.049], [6.079, 3.022, 22.082], [4.189, 3.155, 16.194], [7.83, 7.951, 23.898], [4.328, 7.948, 23.896], [7.828, 4.14, 22.372], [4.376, 4.284, 20.219], [4.457, 3.502, 18.049], [6.143, 0.241, 19.755], [6.362, 4.284, 18.158], [2.579, 3.02, 22.076], [4.327, 2.699, 23.896], [4.007, 8.165, 18.599], [7.824, 0.26, 23.846], [9.567, 0.301, 21.886], [4.529, 7.109, 20.274], [2.988, 7.786, 16.814], [0.832, 2.698, 23.895], [2.575, 0.296, 21.885], [2.729, 5.599, 19.775], [7.833, 9.521, 20.099], [4.252, 9.964, 20.193], [2.39, 0.412, 19.77], [0.776, 9.781, 20.348], [8.76, 1.203, 17.845], [9.776, 9.283, 18.329], [0.83, 9.386, 22.369], [9.578, 8.274, 22.082], [6.074, 0.299, 21.886], [0.826, 0.257, 23.839], [4.329, 4.137, 22.369], [2.576, 5.546, 21.884], [5.834, 1.848, 18.592], [2.234, 8.351, 14.029], [6.079, 6.8, 23.471], [6.073, 5.549, 21.884], [5.954, 5.707, 19.706], [2.267, 4.451, 18.114], [0.834, 4.711, 20.271], [4.33, 0.257, 23.842], [7.881, 1.559, 20.17], [6.08, 8.273, 22.082], [3.117, 2.014, 18.722], [9.567, 5.55, 21.885], [7.755, 2.876, 18.664], [9.562, 0.322, 19.72], [9.579, 3.024, 22.082], [2.579, 1.551, 23.469], [9.012, 10.253, 16.486], [4.329, 5.506, 23.84], [7.866, 8.702, 16.658], [7.863, 4.307, 20.22], [1.175, 3.016, 16.249], [8.483, 2.879, 14.152], [5.74, 6.391, 14.351], [0.411, 3.273, 12.997], [6.731, 6.12, 13.844], [4.717, 10.251, 15.414], [2.75, 3.41, 15.131], [1.86, 9.572, 12.632], [9.082, 0.31, 14.594], [0.908, 1.764, 10.632], [7.693, 8.374, 18.46], [2.1, 7.381, 19.249], [0.429, 8.47, 14.596], [1.47, 2.738, 18.082], [2.856, 9.373, 11.183], [4.753, 6.666, 14.909], [9.508, 4.031, 18.09], [2.695, 6.975, 15.242], [5.692, 0.282, 15.714], [6.678, 0.809, 16.037], [7.757, 6.73, 19.262], [9.837, 4.898, 14.914]]}, "structure_after_r2SCAN": {"cell_angstrom": [10.5, 10.5, 29.0], "elements": "Si O O O O O O Si O Si O O Si O Si Si O O O O O O O Si O Si Si Si O Si O O Si O Si O O O Si Si O O O O O O Si Si O O O O O O Si Si O O O O O Si Si O O O O Si O Si O Si O Hf Hf O Hf Hf Hf O O Hf Hf O O Hf Hf O Hf O O O O O O O Hf O Hf Hf O O O Hf O O O O O O Hf O O Hf O O O Hf O O O Hf O O O Hf O Hf O O O O O O O Hf Hf O Hf Hf O O O O O C O O O Ga Ga O O Ga O Ga Ga O O O Ga C O O O", "tags": "000101010101000101100110101010011100000101101001111000110010110010111110122221212221221211212122211112212211221111111222222112211121212112212111111111111111111111111", "positions_angstrom": [[4.192, 7.309, 6.224], [10.113, 2.678, 6.9], [5.676, 0.878, 5.102], [2.437, 5.477, 15.107], [7.445, 2.252, 6.608], [0.859, 7.345, 15.719], [2.158, 2.069, 6.379], [4.446, 8.918, 11.369], [2.629, 6.923, 5.996], [0.472, 1.919, 12.145], [1.363, 6.406, 8.325], [2.357, 6.154, 10.819], [7.486, 5.762, 8.558], [6.693, 7.176, 8.445], [5.198, 10.013, 5.921], [8.363, 0.283, 9.769], [8.448, 8.192, 6.358], [7.752, 5.321, 10.091], [8.81, 7.394, 11.394], [10.499, 6.681, 5.957], [5.989, 3.708, 5.234], [5.266, 2.2, 11.843], [0.569, 8.028, 10.237], [3.377, 1.341, 7.174], [0.182, 8.807, 12.702], [1.363, 6.176, 6.697], [8.557, 1.472, 13.528], [5.959, 2.256, 5.984], [5.283, 9.996, 12.232], [1.162, 3.162, 7.06], [6.44, 9.789, 6.942], [8.873, 4.948, 12.464], [1.069, 6.511, 9.898], [9.411, 10.027, 10.793], [8.837, 1.728, 7.205], [5.156, 6.067, 5.865], [8.263, 9.516, 8.761], [6.666, 4.734, 7.604], [5.213, 7.354, 9.062], [9.661, 4.104, 13.61], [4.788, 8.552, 5.318], [3.27, 2.869, 13.482], [4.776, 6.037, 9.866], [4.737, 2.256, 7.084], [7.018, 0.643, 10.588], [1.644, 3.34, 8.616], [6.424, 5.077, 6.01], [6.133, 0.853, 11.926], [7.048, 1.029, 13.231], [3.156, 2.919, 10.713], [9.367, 1.617, 12.132], [8.926, 6.031, 7.875], [8.643, 1.626, 8.812], [3.774, 10.405, 6.59], [3.986, 3.164, 12.09], [8.95, 5.779, 11.098], [4.245, 7.67, 7.822], [7.83, 5.786, 5.51], [5.224, 8.671, 9.985], [1.404, 4.589, 6.374], [10.763, 6.774, 18.026], [9.919, 8.572, 11.246], [8.938, 6.659, 6.364], [8.978, 0.225, 6.592], [1.34, 0.854, 12.981], [2.813, 1.052, 8.672], [10.382, 5.519, 10.382], [2.164, 2.218, 9.664], [4.329, 4.772, 12.1], [3.913, 6.06, 11.241], [4.339, 7.419, 12.066], [8.029, 9.513, 7.15], [6.167, 9.456, 18.352], [9.879, 1.944, 23.372], [4.632, 9.777, 22.271], [1.133, 8.338, 23.795], [6.38, 1.942, 23.372], [0.663, 5.341, 16.416], [9.879, 7.193, 23.371], [4.732, 6.304, 18.12], [2.881, 8.66, 21.978], [8.129, 9.78, 22.274], [2.881, 7.19, 23.368], [2.784, 10.007, 18.142], [1.127, 5.897, 23.738], [1.13, 4.526, 22.269], [9.837, 5.772, 19.517], [8.125, 5.9, 23.744], [1.28, 8.564, 17.594], [0.931, 1.962, 19.172], [8.132, 3.092, 23.798], [0.628, 9.864, 15.956], [6.381, 3.412, 21.983], [4.455, 3.508, 16.097], [8.132, 8.341, 23.799], [4.63, 8.338, 23.797], [8.129, 4.53, 22.272], [4.667, 4.658, 20.108], [4.753, 3.854, 17.947], [6.43, 0.607, 19.658], [6.648, 4.652, 18.063], [2.881, 3.41, 21.977], [4.628, 3.089, 23.797], [4.299, 8.475, 18.465], [8.126, 0.651, 23.747], [9.868, 0.691, 21.787], [4.851, 7.477, 20.16], [3.192, 8.067, 16.708], [1.133, 3.088, 23.796], [2.876, 0.686, 21.786], [3.009, 5.954, 19.678], [8.126, 9.889, 20.006], [4.555, 10.341, 20.104], [2.701, 0.742, 19.661], [1.079, 10.146, 20.245], [9.039, 1.543, 17.738], [10.075, 9.642, 18.255], [1.131, 9.776, 22.27], [9.879, 8.665, 21.983], [6.376, 0.69, 21.787], [1.127, 0.648, 23.739], [4.63, 4.528, 22.27], [2.877, 5.936, 21.785], [6.123, 2.214, 18.499], [2.408, 8.633, 13.962], [6.381, 7.19, 23.371], [6.374, 5.939, 21.785], [6.253, 6.068, 19.612], [2.567, 4.804, 18.02], [1.132, 5.059, 20.175], [4.631, 0.647, 23.742], [8.176, 1.926, 20.069], [6.382, 8.663, 21.983], [3.42, 2.363, 18.632], [9.868, 5.94, 21.786], [8.037, 3.229, 18.566], [9.869, 0.693, 19.624], [9.88, 3.414, 21.983], [2.881, 1.941, 23.37], [9.272, 10.546, 16.419], [4.63, 5.896, 23.741], [8.176, 8.971, 16.612], [8.154, 4.661, 20.124], [1.432, 3.334, 16.202], [8.652, 2.955, 14.196], [6.004, 6.89, 14.276], [0.474, 3.389, 12.901], [6.991, 6.69, 13.723], [4.906, 10.555, 15.437], [2.978, 3.678, 15.073], [1.959, 9.744, 12.529], [9.196, 0.355, 14.466], [0.904, 1.772, 10.577], [7.968, 8.723, 18.411], [2.418, 7.752, 19.178], [0.59, 8.736, 14.533], [1.782, 3.095, 18.021], [2.978, 9.508, 11.109], [5.021, 7.089, 14.876], [9.792, 4.386, 17.993], [2.881, 7.246, 15.139], [5.906, 0.555, 15.721], [6.912, 1.064, 16.021], [8.061, 7.082, 19.201], [10.024, 5.045, 14.859]]}, "run_times": ["melt and quench of 2 cells with the learned potential PET-MAD, 64 runs (165 atoms): 2,053 to 5,381 s each on 4 vCPUs (AMD EPYC, Intel Xeon).", "r²SCAN relaxation, 126 runs (165 atoms): 139 to 1,157 s each on 16 vCPUs (AMD EPYC, Intel Xeon).", "HSE06 single point, 4 runs (165 atoms): 400 to 751 s each on 16 vCPUs (AMD EPYC, Intel Xeon)."]}